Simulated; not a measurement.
{"formula": "Ba3SrSi8O8N8", "space_group": "P1", "property": "spin–orbit splittings at the band edges", "method": {"name": "r²SCAN with spin–orbit coupling", "program": "dft", "known_error": "In our tests on 11 semiconductors with no atom heavier than tellurium, r²SCAN's split-off energies were typically 5% under the measured ones (in Carrier and Wei, arXiv:cond-mat/0403409), while its gaps are usually too narrow, and its spin splittings have had only one test against measurement (Sakano et al., arXiv:1205.3005)."}, "notes": ["The bands, and so the gap, were made self-consistent with spin–orbit coupling, with no atom moved.", "The remaining notes are on the crystal's structure and ground state.", "The gap in r²SCAN is typically 20 to 30% too narrow, by our tests."], "values": {"r²SCAN_gap_without_the_coupling_eV": 4.4, "r²SCAN_gap_with_the_coupling_eV": 4.4, "valence_top_at": "Γ", "conduction_bottom_at": "Γ", "valence_spin_splitting_meV": 0, "valence_spin_splitting_coefficient_α_eV_Å": "under 0.05", "conduction_spin_splitting_meV": 0, "conduction_spin_splitting_coefficient_α_eV_Å": "under 0.05"}, "structure": {"cell": {"a": 4.805, "b": 5.502, "c": 14.326, "alpha": 88.92, "beta": 89.24, "gamma": 90.03}, "sites": [["Ba", "1a", 0, 0, 0], ["Ba", "1a", 0.0043, 0.5052, 0.4449], ["Ba", "1a", 0.5022, 0.9864, 0.4973], ["Sr", "1a", 0.4815, 0.4734, 0.9388], ["Si", "1a", 0.4417, 0.9837, 0.7758], ["Si", "1a", 0.4461, 0.4908, 0.672], ["Si", "1a", 0.4679, 0.2013, 0.1717], ["Si", "1a", 0.4668, 0.6947, 0.2652], ["Si", "1a", 0.9642, 0.9992, 0.2714], ["Si", "1a", 0.9709, 0.5023, 0.1678], ["Si", "1a", 0.9436, 0.2961, 0.7708], ["Si", "1a", 0.9473, 0.7995, 0.6767], ["O", "1a", 0.0059, 0.0434, 0.3813], ["O", "1a", -0.0123, 0.3685, 0.878], ["O", "1a", 0, 0.8746, 0.5687], ["O", "1a", 0.0348, 0.5503, 0.0585], ["O", "1a", 0.508, 0.1465, 0.0623], ["O", "1a", 0.508, 0.6224, 0.3739], ["O", "1a", 0.4889, 0.913, 0.8842], ["O", "1a", 0.5048, 0.4409, 0.563], ["N", "1a", 0.1136, 0.7202, 0.2409], ["N", "1a", 0.0909, 0.0127, 0.7499], ["N", "1a", 0.1162, 0.2221, 0.1998], ["N", "1a", 0.0933, 0.5143, 0.6971], ["N", "1a", 0.5877, 0.2713, 0.7485], ["N", "1a", 0.5914, 0.7731, 0.7002], ["N", "1a", 0.6164, 0.9776, 0.242], ["N", "1a", 0.619, 0.4806, 0.1941]], "relaxed_in": "r²SCAN", "starting_structure": "a calculated one from the Materials Project"}, "ground_state": {"method": "r²SCAN", "program": "dft", "energy_above_hull_meV_per_atom": 3, "magnetic_order": "none"}, "notes_on_the_results": {"notes": ["Without the coupling, neither edge is a threefold level that lies clear of the other bands, so no split-off energy is given.", "Spins at the valence edge: the band's two branches lie within 1 meV of each other. Near Γ they have no splitting that is linear in k, or one with a coefficient under 0.05 eV Å. The fit gives about 0.021, which is too small to be resolved here.", "Spins at the conduction edge: the band's two branches lie within 1 meV of each other. Near Γ they have no splitting that is linear in k, or one with a coefficient under 0.05 eV Å."]}, "run_times": {"this_property": ["r²SCAN+SOC single point with band energies (28 atoms, 24 k-points, with a search for the band edges over many further k-points): 2.2 min on 16 vCPUs (AMD EPYC)."]}}